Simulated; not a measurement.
{"formula": "Pb3O(OH)2I2", "space_group": "C2/m", "property": "lattice thermal conductivity", "of": {"temperature_K": 300}, "method": {"name": "the phonons' Boltzmann equation with three-phonon, four-phonon and isotope scattering, and wave-like tunnelling between branches, on forces from r²SCAN", "program": "The DFT code, phono3py 4.13 and FourPhonon 1.3, with our own scripts for the force constants", "known_error": "In our tests near 300 K, some in PBEsol, crystals that were too anharmonic for this method or had imaginary modes came out at 0.3 to 4 times the measured value."}, "notes": ["The crystal is taken as perfectly ordered, and any mixing of its elements on one kind of site, as in a solid solution, would usually lower the conductivity, and greatly if their masses differ widely.", "An element's sites are numbered in the order in which the structure lists them.", "Wavevectors q are in the reciprocal axes of the conventional cell.", "The vibrations are calculated without spin–orbit coupling, which can shift them with such heavy atoms.", "The remaining notes are on the crystal's structure and ground state.", "The gap in r²SCAN is typically 20 to 30% too narrow, by our tests.", "With spin–orbit coupling a gap in r²SCAN is usually too narrow, so it needn't be nearer the real one than the gap without."], "caution": "Some of these results are doubtful; see the notes after them.", "structure": {"cell": {"a": 13.623, "b": 6.027, "c": 12.373, "beta": 106.72}, "sites": [["Pb", "4i", 0.0613, 0, 0.889], ["Pb", "4i", 0.2027, 0, 0.351], ["Pb", "4i", 0.3818, 0, 0.8866], ["O", "4g", 0, 0.2485, 0], ["O", "8j", 0.0717, 0.238, 0.2486], ["H", "8j", 0.0362, 0.3018, 0.2984], ["I", "4i", 0.1549, 0, 0.5942], ["I", "4i", 0.2879, 0, 0.1331]], "relaxed_in": "r²SCAN", "starting_structure": "a calculated one from the Open Quantum Materials Database"}, "values": {"conductivity_W_per_m_K": null}, "ground_state": {"method": "r²SCAN", "program": "dft", "energy_above_hull_meV_per_atom": 15, "magnetic_order": "none"}, "notes_on_the_results": {"notes": ["The conductivity isn't settled, since the calculation gives its phonons a mean width of 25.0% of their frequencies, counting none as over 100%, which is too wide for the method, whose limit is 8%. That width may be the method's error, since the crystal has stiff bonds, with phonons up to 3779 cm⁻¹, and where such bonds swing, as in a molecular ion, this method can overstate four-phonon scattering. Without four-phonon scattering, whose calculated rates are unsure once they are so high, the mean width would be 6.4%. The fitted force constants give no imaginary phonon.", "The solution itself came to 0.90 W/(m K), as a mean over directions. That and the figures below may be far off, and count as no values. In our tests, crystals that were too anharmonic mostly came out at 0.4 to 0.9 times their measured conductivities, but CuI at 4 times. The force constants were fitted to the forces in 70 randomly displaced supercells, with Born charges found by perturbation theory with r²SCAN.", "By direction, the solution came to 0.98 W/(m K) along a, 0.82 along b and 1.29 along c, and its principal values are 0.25, 0.82 and 1.63. The lowest lies 30° from the normal to b and c.", "The heat capacity is 1.41 MJ/(m³ K). In displacements as large as classical thermal motion's, the cubic forces are 22% of the harmonic ones. The strongest bonds set that figure, which says little of a loosely held atom. Over all the modes, most of which carry little heat, the phonons' widths are on average 25.0% of their frequencies, and would be 6.4% without four-phonon scattering. Four-phonon collisions make 40% of the scattering of those that carry the heat.", "Half of the heat is carried by phonons below 22 cm⁻¹, and nine tenths below 215, in a spectrum that reaches 3779 and whose widest gap runs from 701 to 3773. Half is carried by free paths of over 2.3 nm, in modes that hold 2.2% of the heat capacity. Half is carried by phonons that are faster than 1.0 km/s, and half by those that live longer than 2.5 ps. These medians follow whichever modes still carry the heat, so more scattering can raise them. Those figures are of the mean over directions. In the worst one, half of the heat is carried by modes that hold 0.69% of the heat capacity, and the carriers' velocities have a median component that way of 0.59 km/s, and their lifetimes a median of 3.5 ps. In the best, those are 0.42%, 0.78 km/s and 4.5 ps.", "By frequency, in steps of 50 cm⁻¹ from zero, the shares of the heat are 74, 10, 3, 2, 3 and 4%, with 4% above 300. By branch, counted from the lowest at each wavevector, the first 6 carry 16, 15, 24, 4, 5 and 3%, and the other 54 together 33%.", "These are the 8 modes with the largest shares of the heat on this mesh of 270 wavevectors, each with its number of equivalent wavevectors, its frequency, speed and lifetime, and their joint share: branch 3 at q = (0, 1/9, 0), ×2, 18 cm⁻¹, 2.6 km/s, 12 ps, 5.2%; branch 3 at q = (0, 0, 1/5), ×2, 11 cm⁻¹, 1.8 km/s, 18 ps, 3.5%; branch 3 at q = (1/3, 0, 0), ×2, 14 cm⁻¹, 1.5 km/s, 12 ps, 2.4%; branch 3 at q = (1/3, 1/9, −1/5), ×4, 21 cm⁻¹, 1.9 km/s, 4.1 ps, 2.0%; branch 3 at q = (0, 1/9, 1/5), ×4, 18 cm⁻¹, 2.2 km/s, 3.0 ps, 1.7%; branch 2 at q = (0, 1/9, 1/5), ×4, 11 cm⁻¹, 1.3 km/s, 6.9 ps, 1.4%; branch 2 at q = (1/3, 1/9, 0), ×4, 12 cm⁻¹, 1.0 km/s, 8.0 ps, 1.1%; branch 3 at q = (1/3, 1/9, −2/5), ×4, 22 cm⁻¹, 1.6 km/s, 3.6 ps, 1.1%. The modes nearest Γ also stand for the longer waves that the mesh misses, so their shares, and those of the lowest frequencies, depend on the mesh. The four-phonon rates are sampled at random, so the lifetime and share of a mode that is scattered mostly that way can be far off.", "It would be 17% higher without four-phonon scattering, the same with one isotope of each element, and the same by relaxation times, which treat every collision as resisting the flow. Tunnelling between modes gives 83% of it, or 0.74 W/(m K), which is left out of the shares of the heat above. In grains of 100 nm, whose walls scatter every phonon, it is 0.89 W/(m K), or 99% as much. That includes 0.74 W/(m K) of tunnelling, which was calculated again with the walls' scattering added to the modes' widths. Of the heat in those grains, tunnelling aside, half is carried below 24 cm⁻¹ and nine tenths below 230, and the lowest three branches carry 53%. With tunnelling, the conductivity within such a grain is 0.98 W/(m K) along a, 0.81 along b and 1.28 along c. Tunnelling isn't calculated again for the mean values without four-phonon scattering and with one isotope of each element, but is held at 0.74 W/(m K).", "By the fitted force constants, the lowest optical mode at Γ is 19 cm⁻¹, moving the atoms mostly along b, with 60% of its kinetic energy on I (58% on I1) and 36% on Pb (32% on Pb2); and the lowest mode of the waves that double the cell, at q = (0, 0, 1/2), is 7 cm⁻¹, moving the atoms mostly along b, with 63% of its kinetic energy on Pb (23% on Pb1 and 22% on Pb3) and 32% on I (19% on I1 and 13% on I2). Under 40 cm⁻¹ the fit can be off by tens of cm⁻¹, and can hide a weak instability. A mode can be low because its atoms are heavy, so these shares needn't show which atom is held most loosely.", "At 300 K its phonons are strongly damped. Heat then also shifts their frequencies, which is left out, and can change the value by a third or more. The widths and the four-phonon share may be too high, and the conductivity too low, since the crystal has stiff bonds, with phonons up to 3779 cm⁻¹, and where such bonds swing, as in a molecular ion, this method can overstate four-phonon scattering. Hydrogen's zero-point motion is large, and its effect on the force constants is left out. In our test, r²SCAN gave LiH 1.5 times its measured conductivity, and NaH 3 times a pressed pellet's.", "A separate calculation of its harmonic spectrum, by frozen waves, found no imaginary mode at its own wavevectors."]}, "run_times": {"this_property": ["Drawing of randomly displaced supercells: 2 s on 4 vCPUs (AMD EPYC).", "r²SCAN single point, 64 runs: from 10 s (60 atoms, 4 k-points) to 36 s (100 atoms, 6 k-points) on 16 vCPUs (AMD EPYC), summing to 16 min.", "r²SCAN single point, 10 runs: from 21 s to 26 s (both of those: 60 atoms, 2 k-points) on 4 vCPUs (AMD EPYC), summing to 4.0 min.", "r²SCAN DFPT permittivity and Born charges with their ground state (20 atoms, 36 k-points, further k-points of its own for the field's response): 27 s on 16 vCPUs (AMD EPYC).", "phono3py and FourPhonon, phonon Boltzmann transport with three-phonon scattering and randomly sampled four-phonon processes, after a fit of force constants to given forces (20 atoms, 270 three-phonon q-points): 6.4 min on 16 vCPUs (AMD EPYC).", "Together these used 6.3 vCPU-hours."]}}